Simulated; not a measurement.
{"material": "amorphous Al₅₉Ba₁₉Sr₁₅Ca₇ oxynitride with 29% N", "family": "silicate glasses and oxynitrides", "design": {"base": "Al", "second": "Ba", "second_percent": 19, "third": "Sr", "third_percent": 15, "fourth": "Ca", "fourth_percent": 7, "nitrogen": 29}, "nominal_atomic_percent": {"Al": 27.69, "Ba": 8.92, "Ca": 3.28, "N": 15.39, "O": 37.68, "Sr": 7.04}, "method": "One cell of this glass, which learned potentials quenched from the melt and DFT then relaxed. One cell's values scatter about the glass's. Springs kept the hot anions from pairing. So fast a quench leaves more disorder than a real glass has, and the composition may really crystallise or unmix. VASP then calculated the cells in r²SCAN+rVV10 at one k-point, without spin. A cell counts as relaxed if no force is over 0.15 eV/Å. A learned potential proposes how the ions follow a strain or a field, and directions in which it slides are pinned. That can leave one cell's modulus a fifth too high. The moduli are Voigt's averages, an upper bound. Neighbours are counted within 1.32 times the cation's usual distance to its three nearest anions, and their means are over the cations. The mean bond length averages each kind of bond's median. The formation energy is from the elements' crystals and molecules, whose runs had their own cutoff and k-meshes, with no correction. The electrons' responses are plain r²SCAN's. The spectrum is of independent electrons on a finer mesh, with the empty bands raised by HSE06's shift. Tauc's line is fitted where α is 30,000 to 200,000 per cm, and no gap is given where it ends well below the cells' lowest transitions. The index is at 633 nm, from ε∞ in a finite field, with that spectrum's dispersion.", "check_against_measurements": {"summary": "Against measurements on dense films and bulk glasses of oxides and oxynitrides, this method's mean error, and its root-mean-square error in a change, were: density 1% low and 5% (45 cases); Young's modulus 18% low and 21% (29 cases); index 1% high and 3% (34 cases); dielectric constant κ 3% low and 37% (76 cases); Tauc gap 13% low and 23% (31 cases, and 1 with no value). Over amorphous materials of all sorts, they were 1% high and 2% for 50 bond lengths, and 1% high and 13% for 53 coordination numbers. No formation energy or thermal conductivity was compared.", "properties": {"density": {"bar": "met", "least_change_taken_as_resolved": "12%"}, "Young's modulus": {"bar": "missed, with an error in a change of 21% (23% among films), against a bar of 11% and 64% for predicting no change", "least_change_taken_as_resolved": "26%"}, "refractive index": {"bar": "missed, with an error in a change of 4.1% among films, against a bar of 3.5% and 19% for predicting no change", "least_change_taken_as_resolved": "7%"}, "dielectric constant κ": {"bar": "missed, with an error in a change of 37% (45% among films), against a bar of 15% and 90% for predicting no change", "least_change_taken_as_resolved": "45%"}, "Tauc gap": {"bar": "missed, with an error in a change of 23%, against a bar of 9% and 39% for predicting no change", "least_change_taken_as_resolved": "26%"}, "mean bond length": {"bar": "missed, with an error in a change of 2.7% among films, against a bar of 2% and 22% for predicting no change", "least_change_taken_as_resolved": "4%"}, "mean coordination number": {"bar": "missed, with an error in a change of 13% (15% among films), against a bar of 10% and 69% for predicting no change", "least_change_taken_as_resolved": "17%"}}}, "atoms_in_the_cell": {"Al": 27, "Ba": 8, "Ca": 3, "N": 15, "O": 36, "Sr": 7}, "density_g_per_cm3": 3.938, "youngs_modulus_gpa": 91.287, "mean_coordination": 4.978, "mean_bond_length_angstrom": 2.281, "formation_energy_ev_per_atom": -2.608, "bulk_modulus_gpa": 86.028, "shear_modulus_gpa": 34.496, "failures": [], "structure_from_the_learned_potential": {"cubic_cell_side_angstrom": 11.238, "positions_angstrom": {"Al": [[7.642, 3.084, 8.615], [8.359, 0.574, 2.129], [1.76, 2.164, 2.273], [9.711, 3.816, 6.275], [5.165, 8.267, 6.962], [9.783, 8.231, 9.244], [0.07, 10.833, 2.664], [7.023, 6.591, 8.869], [7.006, 1.682, 0.31], [2.713, 8.01, 5.438], [4.858, 2.178, 7.151], [8.412, 8.394, 6.72], [3.144, 10.168, 3.091], [4.555, 8.247, 10.001], [0.663, 1.62, 5.055], [11.15, 6.625, 6.78], [5.797, 10.088, 1.038], [8.154, 3.979, 0.638], [1.78, 3.384, 0.058], [1.135, 8.359, 2.766], [2.2, 6.363, 0.34], [9.468, 8.618, 4.41], [11.123, 5.394, 1.892], [3.574, 1.866, 4.678], [9.376, 6.072, 4.519], [4.039, 1.352, 1.493], [3.68, 10.698, 6.322]], "Ba": [[10.376, 0.768, 10.431], [8.708, 7.88, 1.098], [10.147, 4.879, 9.588], [2.905, 6.07, 8.265], [1.635, 2.338, 7.878], [2.441, 5.155, 4.033], [6.008, 4.925, 6.063], [6.678, 10.63, 8.792]], "Ca": [[9.182, 0.682, 5.846], [6.026, 0.119, 4.413], [1.169, 9.166, 11.021]], "N": [[2.819, 4.845, 10.939], [7.314, 11.184, 0.772], [0.976, 6.883, 1.555], [9.651, 4.903, 1.003], [5.231, 2.292, 5.291], [6.84, 7.61, 7.29], [2.447, 1.729, 0.621], [3.768, 0.761, 7.555], [0.73, 1.158, 3.332], [9.797, 7.393, 5.844], [5.145, 9.801, 10.593], [7.944, 2.789, 10.387], [2.781, 8.393, 3.659], [10.796, 9.191, 3.359], [4.562, 10.97, 2.199]], "O": [[8.563, 4.667, 5.205], [8.515, 7.096, 9.663], [3.024, 7.698, 10.813], [8.989, 2.795, 7.517], [8.318, 9.61, 5.376], [6.33, 2.031, 8.152], [4.236, 7.144, 5.936], [4.13, 8.414, 8.337], [0.554, 3.046, 10.103], [10.779, 5.424, 3.643], [3.478, 2.433, 2.949], [2.103, 2.64, 5.309], [8.123, 0.763, 3.844], [5.322, 2.148, 0.585], [1.023, 3.797, 1.849], [10.029, 0.318, 1.675], [5.056, 5.597, 3.509], [9.169, 9.369, 8.024], [0.183, 0.538, 6.339], [3.374, 0.062, 4.61], [2.516, 9.422, 6.4], [10.272, 9.07, 10.659], [6.631, 4.788, 0.907], [11.167, 7.34, 8.455], [1.515, 6.833, 6.052], [8.43, 7.303, 3.643], [5.265, 9.805, 6.041], [6.246, 8.551, 1.853], [5.573, 6.735, 9.937], [7.95, 2.435, 1.742], [1.166, 10.759, 9.492], [4.131, 3.755, 7.763], [1.593, 10.02, 1.931], [7.171, 4.832, 8.516], [10.907, 4.887, 6.995], [10.453, 2.639, 5.237]], "Sr": [[0.514, 9.77, 7.452], [5.932, 3.473, 2.922], [9.973, 2.966, 2.981], [3.346, 0.168, 9.93], [5.974, 7.835, 4.077], [5.19, 4.029, 10.141], [5.143, 6.522, 1.244]]}}, "structure_relaxed_by_dft": {"cubic_cell_side_angstrom": 11.217, "positions_angstrom": {"Al": [[7.607, 3.088, 8.603], [8.347, 0.579, 2.087], [1.781, 2.171, 2.284], [9.679, 3.787, 6.251], [5.154, 8.264, 6.96], [9.779, 8.19, 9.233], [0.084, 10.819, 2.639], [7.007, 6.573, 8.845], [7.003, 1.727, 0.284], [2.722, 7.995, 5.411], [4.831, 2.179, 7.166], [8.406, 8.386, 6.718], [3.148, 10.166, 3.078], [4.539, 8.211, 9.97], [0.664, 1.616, 5.051], [11.134, 6.597, 6.759], [5.819, 10.092, 1.042], [8.132, 4.019, 0.648], [1.696, 3.326, 0.048], [1.152, 8.343, 2.757], [2.16, 6.321, 0.293], [9.458, 8.6, 4.394], [11.119, 5.39, 1.917], [3.576, 1.872, 4.686], [9.37, 6.052, 4.52], [4.049, 1.376, 1.493], [3.679, 10.682, 6.314]], "Ba": [[10.264, 0.676, 10.357], [8.697, 7.777, 1.094], [10.129, 4.831, 9.578], [2.866, 6.053, 8.228], [1.604, 2.337, 7.896], [2.48, 5.141, 4.052], [5.98, 4.916, 6.051], [6.698, 10.619, 8.831]], "Ca": [[9.156, 0.67, 5.811], [6.013, 0.124, 4.402], [1.184, 9.144, 11.01]], "N": [[2.668, 4.801, 10.778], [7.322, 11.195, 0.699], [1.001, 6.862, 1.557], [9.635, 4.931, 1.02], [5.234, 2.299, 5.31], [6.831, 7.607, 7.285], [2.461, 1.739, 0.628], [3.73, 0.768, 7.547], [0.77, 1.138, 3.336], [9.777, 7.382, 5.843], [5.154, 9.747, 10.593], [7.95, 2.847, 10.372], [2.803, 8.387, 3.634], [10.785, 9.177, 3.335], [4.574, 10.969, 2.185]], "O": [[8.537, 4.65, 5.185], [8.502, 7.059, 9.64], [3.024, 7.651, 10.79], [8.932, 2.772, 7.485], [8.306, 9.588, 5.369], [6.271, 2.032, 8.214], [4.236, 7.13, 5.93], [4.103, 8.413, 8.318], [0.441, 2.919, 10.123], [10.786, 5.416, 3.664], [3.498, 2.442, 2.959], [2.1, 2.642, 5.313], [8.102, 0.733, 3.802], [5.321, 2.171, 0.575], [1.02, 3.789, 1.85], [10.032, 0.365, 1.661], [5.041, 5.605, 3.501], [9.162, 9.354, 8.032], [0.176, 0.536, 6.337], [3.405, 0.067, 4.599], [2.516, 9.406, 6.367], [10.269, 9.011, 10.661], [6.611, 4.836, 0.92], [11.159, 7.306, 8.436], [1.513, 6.815, 6.015], [8.424, 7.274, 3.639], [5.266, 9.797, 6.037], [6.292, 8.592, 1.905], [5.545, 6.698, 9.897], [7.926, 2.457, 1.734], [1.166, 10.736, 9.49], [4.104, 3.766, 7.742], [1.606, 10.002, 1.919], [7.138, 4.826, 8.475], [10.882, 4.86, 6.977], [10.416, 2.611, 5.213]], "Sr": [[0.528, 9.745, 7.439], [5.942, 3.494, 2.931], [9.972, 2.938, 2.946], [3.352, 0.172, 9.931], [6.01, 7.838, 4.113], [5.144, 4.053, 10.124], [5.132, 6.596, 1.271]]}}, "run_times": ["melt and quench on the learned potential PET-MAD-S 1.6 (with VASP's single points, to correct its pressure), 6 runs (96 to 102 atoms): 7,490 to 10,881 s each on 4 vCPUs (AMD EPYC).", "r²SCAN+rVV10 relaxation in VASP, 6 runs (96 to 102 atoms): 271 to 1,479 s each on 16 vCPUs (AMD EPYC, Intel Xeon).", "r²SCAN response to a field in VASP, 4 runs (98 to 102 atoms): 1,295 to 2,356 s each on 16 vCPUs (AMD EPYC, Intel Xeon).", "r²SCAN+rVV10 force constants in VASP, 4 runs (98 to 102 atoms): 631 to 1,207 s each on 16 vCPUs (AMD EPYC, Intel Xeon).", "r²SCAN+rVV10 elastic constants in VASP, 6 runs (96 to 102 atoms): 733 to 1,125 s each on 16 vCPUs (AMD EPYC, Intel Xeon).", "HSE06 levels in VASP, 4 runs (98 to 102 atoms): 225 to 269 s each on 16 vCPUs (AMD EPYC, Intel Xeon).", "r²SCAN optical spectrum in VASP, 4 runs (98 to 102 atoms): 482 to 1,055 s each on 16 vCPUs (AMD EPYC, Intel Xeon)."]}